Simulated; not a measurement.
{"formula": "Ba2MnTiSe6", "space_group": "P-3m1", "property": "electronic permittivity and Born charges", "method": {"name": "HSE06 perturbation theory, with the ions held, on the structure from r²SCAN+rVV10, in its magnetic order and averaged over that order's domains", "program": "dft", "known_error": "In our tests of HSE06 on 15 magnetic insulators, beside four in which it gave no value or didn't finish, the electronic permittivity was typically 6% from the measured one, and no crystal's mean error was much over 10%, except in two compounds of Eu, whose values were 20 and 51% too high."}, "notes": ["HSE06, or a U, can also open a gap in a crystal that is really a metal, and an insulator's response then doesn't apply to it.", "The structure's stability wasn't tested in HSE06.", "The remaining notes are on the crystal's structure and ground state.", "r²SCAN+rVV10 can give a metal moments that are too large, or that the real one lacks, and can choose the wrong order."], "caution": "Some of these results are doubtful; see the notes after them.", "values": {"electronic_permittivity": null, "refractive_index": null, "principal_refractive_indices": null, "birefringence": null, "reflectance_below_the_gap": null, "electronic_polarisability_Å3_per_formula_unit": null, "electronic_permittivity_tensor": null, "born_charges_e": null}, "structure": {"cell": {"a": 6.996, "c": 5.996}, "sites": [["Ba", "2d", "1/3", "2/3", 0.2339], ["Mn", "1a", 0, 0, 0], ["Ti", "1b", 0, 0, 0.5], ["Se", "6i", 0.1669, 0.8331, 0.758]], "relaxed_in": "r²SCAN+rVV10", "starting_structure": "a calculated one, made by putting other elements into a structure from the Materials Project or the Crystallography Open Database and relaxing it with the learned potential PET-OMat"}, "ground_state": {"method": "r²SCAN+rVV10", "program": "dft", "energy_above_hull_meV_per_atom": 33, "magnetic_order": "antiferromagnetic"}, "notes_on_the_results": {"notes": ["The numbers that follow are only as calculated, and are too unsure to count as results. The response to a field didn't converge with the k-points of our usual mesh, and a run on a finer one gave no result. In HSE06 the least direct gap is under our limit of 0.3 eV, below which the response to a field may not be converged.", "Electronic permittivity ε∞, with the ions held: 9.69 in the plane of a and b and 14.33 along c, with a mean of 11.24. Well below the gap and above the vibrations, the mean gives a refractive index of 3.352, and the birefringence is 0.672, with the higher index for a field along c.", "Born charges in e, as means over directions: Ba +3.43, Mn +1.86 (principal values +1.09, +1.09 and +3.41), Ti +6.59 (principal values +3.33, +3.33 and +13.12), Se −2.55 (principal values −3.82, −3.20 and −0.64).", "The crystal has no gap in r²SCAN+rVV10, and a separate run found one of 0.10 eV in HSE06.", "Where the gap without exact exchange is narrow or closed, as it is here, HSE06's electronic permittivity can be far off.", "The remaining notes are on the crystal's structure and ground state.", "A non-collinear magnetic order, of which none was calculated, is likely to be lower.", "The ground state's bands, in r²SCAN+rVV10, touch or overlap only slightly, and that functional can close a real gap."]}, "run_times": {"this_property": ["HSE06 single point (20 atoms, 18 k-points, spin-polarised): 74 s on 16 vCPUs (Intel Xeon).", "HSE06 DFPT permittivity and Born charges with their ground state (20 atoms, 18 k-points, spin-polarised): 57 min on 32 vCPUs (AMD EPYC).", "PBEsol+U single point, 12 runs (20 atoms, spin-polarised): from 9 s (12 k-points, light settings) to 33 s (16 k-points) on 4 vCPUs (Intel Xeon), summing to 4.0 min.", "PBEsol+U single point (20 atoms, 168 k-points, spin-polarised): 24 s on 16 vCPUs (AMD EPYC).", "PBEsol+U search for the lowest filling of the orbitals, 2 runs (20 atoms, 8 k-points, spin-polarised, light settings): 22 to 44 s each on 4 vCPUs (Intel Xeon).", "PBEsol+U single point with band energies (20 atoms, 168 k-points, bands at 149 k-points, spin-polarised): 43 s on 16 vCPUs (AMD EPYC).", "HSE06 DFPT permittivity and Born charges with their ground state, unfinished (20 atoms, 64 k-points, spin-polarised): 11 h on 32 vCPUs (Intel Xeon).", "Together these used 384 vCPU-hours."]}}